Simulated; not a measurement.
{"fragment": "SiF4", "formula": "SiF4", "covered_by": "Si*, 9 in the cell, or 7.3 a nm²", "face": "tetragonal MoSi₂(112)", "about": "Part of a network of reactions for the thermal atomic layer deposition of MoSi2 on itself. The slab was cut from the crystal at rev-vdW-DF2's lattice (a = 3.215, c = 7.867 Å), and is 8.3 Å thick, with its lowest 57% of atoms held and Si outermost. In rev-vdW-DF2 it had the lowest surface energy of 19 endings of 9 low-index faces that aren't polar, each in its smallest cell, at chemical potentials midway between those of the film's equilibria with its two neighbouring solids. In rev-vdW-DF2's tests of this slab with Cl, CO and an adatom, a finer k-mesh than the energies' moved an energy of adsorption by up to 0.02 eV (1.8%), a wider cell (where the site was the same) by 0.03 eV (2.3%), and more held layers by 0.09 eV (7.4%), where the percentages are of those energies' mean size. Its outer atoms shift off their symmetric places, in patterns that lie within 0.02 eV a cell of one another. The film is taken to be this form of the crystal, though it may grow in another, or be amorphous.", "method": "Plane-wave PAW DFT in our DFT code. rev-vdW-DF2 made the structures and vibrations, from starts that learned potentials proposed, and r²SCAN+rVV10, optB88-vdW and RPBE are single points on those structures. optB88-vdW is close kin to rev-vdW-DF2, so their agreement shows little. RPBE has no dispersion, so it binds large fragments too weakly, to the slab and to each other. A star marks what is adsorbed. Energies are electronic, with no zero-point energy unless they say so. PET-MAD ran with D3 dispersion. The slab is Mo24Si60, with its lowest 48 atoms held, in a cell of 1.24 nm² by 27.5 Å, with a dipole correction. Its k-mesh is 2×2 shifted for structures and 3×3 for energies, which are extrapolated from a Gaussian smearing of 0.2 eV. Each energy had a search for lower electronic states. rev-vdW-DF2's also tested for a magnet, and the other methods have spin only where it found one. In a bond or a structure the slab's atoms are marked (s) and the layer's (l), and z is from the slab's highest atom under the layer alone. Atoms count as bonded within 1.22 times the sum of their covalent radii plus 0.1 Å, and hollows of different stacking aren't told apart. Wavenumbers are with the slab held still, so by the reduced mass the stretch of a bond to one of its atoms is too low, by up to about half where that atom is much the lighter. The layer is held still too, so the stretch of a heavy atom's bond to one of its light atoms can be several times too low. The layer serves as the surface. Its atoms stay near their places in the lowest arrangement found in which all touch the slab, and none of the slab's moves by over about 1.8 Å. Each energy is taken against that layer alone. Whatever the equation names is added to the whole layer. Whether such a layer would form, or last at a process's temperature, isn't tested here.", "the_layer_alone_in_rev-vdW-DF2": {"copies_by_their_bonds": {"Si to 1 Mo and 3 Si": 4, "Si to 1 Mo and 1 Si": 2, "Si to 1 Mo and 2 Si": 2, "Si to 2 Mo and 5 Si": 1}, "contacts_of_bonding_length_between_copies": {"Si–Si": 6}, "it_rebuilds_the_face": "It moves atoms of the slab by up to about 1.8 Å."}, "known_errors": ["Against 9 binding energies of H, O and small molecules on Ru, Rh and Ir, derived from measurements, the mean absolute error was 0.33 eV (29% of the mean size) in rev-vdW-DF2, 0.49 (43%) in r²SCAN+rVV10, 0.33 (29%) in optB88-vdW and 0.29 (25%) in RPBE. In rev-vdW-DF2, all of them were too strong. RPBE's error is mostly that of NH₃ and two alkanes, which it binds too weakly or not at all. In rev-vdW-DF2, 7 differences between them of over 0.2 eV (0.61 on average) were 25% off, and 100% had the right sign. So rev-vdW-DF2 missed our pass mark (0.2 eV and 25%, with differences under 50% off and 85% right in sign). Trends between faces are barely tested. No measured case had a halogen, a precursor or a large ligand, or was on Mo or a compound.", "That check is of clean faces. Among spectators only two values were checked, water's binding among O on Ru and CO's barrier to burning among O on Rh (with 0.44 of a layer, against the measured 0.5), and the mean absolute error was 0.18 eV (20% of the mean size) in rev-vdW-DF2, 0.33 (37%) in r²SCAN+rVV10, 0.18 (21%) in optB88-vdW and 0.27 (30%) in RPBE. These are too few for a pass.", "A lower arrangement may exist. A fragment that is no step's reactant has seldom had such a start.", "Of 161 random states and tops on covered faces, a search twice as long from another seed found one lower by over 0.1 eV for 29 (18%), by 1.12 eV at most, and only a higher one for 25. It found one for 1 of the 2 that had none.", "In 14 random cases with no spin in the narrower cells, VASP's r²SCAN+rVV10 gave the saddles' heights over their two ends within 0.008 eV of this program's on average (1.0% of their mean size), and 0.04 eV at worst."], "search": "The learned potential PET-MAD relaxed 112 starts, and then 96 changes to the lowest. The starts brought the free molecule down onto the layer, so a lower form may lie behind a barrier. Another learned potential relaxed the lowest again, with more starts. DFT relaxed 5 of the proposed structures.", "reaction": "SiF4(g) → SiF4*", "its_energy_eV": {"covered": {"rev-vdW-DF2": -0.26, "r²SCAN+rVV10": -0.31, "optB88-vdW": -0.35, "RPBE": 0.11, "range": "0.46 eV, 179% of their mean size (0.09 eV without RPBE)", "signs": "differ, but only by RPBE's"}, "clean": {"rev-vdW-DF2": -0.22, "r²SCAN+rVV10": -0.26, "optB88-vdW": -0.29, "RPBE": 0.08}}, "rise_from_the_clean_face_eV": {"rev-vdW-DF2": -0.04, "r²SCAN+rVV10": -0.05, "optB88-vdW": -0.06, "RPBE": 0.04, "range": "0.10 eV, of values near zero (0.02 eV without RPBE)", "signs": "differ, but only by RPBE's"}, "in_rev-vdW-DF2": {"bonded": "no bond to the slab", "bonded_on_the_clean_face": "no bond to the slab", "bonds_to_the_slab_Å": "none, and the nearest contact is 3.39 Å", "own_bonds_Å": {"F1–Si2": 1.57, "Si2–F3": 1.58, "Si2–F4": 1.57, "Si2–F5": 1.57}, "bader_charge_e": -0.07, "bader_charges_e": {"F1": -0.83, "Si2": 3.31, "F3": -0.86, "F4": -0.86, "F5": -0.84}, "work_function_eV": {"the_layer_alone": 4.69, "with_it": 4.72}, "wavenumbers_cm-1": "11 21 31 37 41 49 247 251 350 359 366 750 964 977 980", "structure_Å": "F1 0.00 0.00 4.58; Si2 1.19 0.01 3.55; F3 1.03 -1.23 2.58; F4 1.16 1.35 2.73; F5 2.55 -0.12 4.33"}, "run_times": ["a search for a fragment's layers with the learned potential PET-MAD (113 atoms): 2,237 s on 16 vCPUs (AMD EPYC).", "anneals by molecular dynamics, and relaxations with a learned potential, and not DFT (93 atoms): 83 s on one shared H100.", "relaxations with a learned potential, and not DFT, 2 runs (93 to 98 atoms): 1 to 21 s each on one shared H100.", "rev-vdW-DF2 relaxation of a slab in our DFT code, 9 runs (93 to 98 atoms): 57 to 445 s each on 16 vCPUs (AMD EPYC, Intel Xeon).", "rev-vdW-DF2 single point on a slab in our DFT code, with a search for lower electronic states, 4 runs (93 to 98 atoms): 24 to 262 s each on 16 vCPUs (AMD EPYC).", "a search for a fragment's poses with the learned potential PET-MAD (98 atoms): 837 s on 16 vCPUs (Intel Xeon).", "r²SCAN+rVV10 single point on a slab in our DFT code, with a search for lower electronic states, 2 runs (93 to 98 atoms): 145 to 260 s each on 16 vCPUs (AMD EPYC, Intel Xeon).", "optB88-vdW single point on a slab in our DFT code, with a search for lower electronic states, 2 runs (93 to 98 atoms): 48 to 52 s each on 16 vCPUs (AMD EPYC, Intel Xeon).", "RPBE single point on a slab in our DFT code, with a search for lower electronic states, 2 runs (93 to 98 atoms): 73 s each on 16 vCPUs (Intel Xeon).", "rev-vdW-DF2 force constants of an adsorbate by finite differences in our DFT code (98 atoms): 737 s on 16 vCPUs (Intel Xeon)."]}